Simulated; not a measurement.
{"formula": "YSc2Ni2", "space_group": "P4/mbm", "property": "plasma frequency and Fermi velocity", "method": {"name": "r²SCAN", "program": "The DFT code and BoltzTraP2 26.3.1", "known_error": "In our tests on 28 metals, its plasma frequencies missed the measured ones by 13% in the median and were mostly too high, most of all in the magnets Fe and FeSn, at 1.7 and 2.6 times the measured."}, "notes": ["BoltzTraP2 interpolated the bands from 700 irreducible k-points. The sums over the Fermi surface are at 300 K, without spin–orbit coupling. The plasma frequency is Drude's, unscreened. All electrons are taken to have one mean free path λ, which isn't calculated. Correlations that make electrons heavier are left out."], "values": {"plasma_frequency_eV": 2.54, "rms_fermi_velocity_1e5_m_per_s": 2.22, "resistivity_times_mean_free_path_1e-16_ohm_m2": 19.0, "lowest_plasma_frequency_eV": 2.09, "highest_plasma_frequency_eV": 3.25, "resistivity_times_mean_free_path_along_best_axis_1e-16_ohm_m2": 12.8, "resistivity_times_mean_free_path_along_worst_axis_1e-16_ohm_m2": 25.0}, "structure": {"cell": {"a": 7.18, "c": 3.711}, "sites": [["Y", "2a", 0, 0, 0], ["Sc", "4h", 0.1564, 0.6564, 0.5], ["Ni", "4g", 0.3752, 0.8752, 0]], "relaxed_in": "r²SCAN", "starting_structure": "a calculated one from the Alexandria database"}, "ground_state": {"method": "r²SCAN", "program": "dft", "energy_above_hull_meV_per_atom": 109, "magnetic_order": "none"}, "notes_on_the_results": {"notes": ["The plasma frequency is 2.09 eV in the ab plane and 3.25 along c, with a root mean square of 2.54. On their own k-mesh, these sums have 0.96 states per eV and atom at the Fermi level.", "The resistivity times λ is 25.0 × 10⁻¹⁶ Ω m² in the ab plane and 12.8 along c, with a harmonic mean of 19.0."]}, "run_times": {"this_property": ["r²SCAN single point with band energies (10 atoms, 224 k-points, bands at 54 k-points): 12 s on 4 vCPUs (Intel Xeon).", "r²SCAN single point with band energies, 6 runs (10 atoms, 224 k-points): from 12 s (bands at 270 k-points) to 28 s (bands at 700 k-points) on 16 vCPUs (Intel Xeon), summing to 1.8 min.", "BoltzTraP2, band interpolation and Boltzmann transport, 4 runs (10 atoms, 8 bands): from 3 s (54 irreducible k-points) to 5 s (700 irreducible k-points) on 4 vCPUs (Intel Xeon), summing to 14 s.", "Together these used 31 vCPU-minutes."]}}